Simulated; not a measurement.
{"formula": "V4O7F5", "space_group": "P1", "property": "altermagnetism and spin splitting", "method": {"name": "r²SCAN+U (U = 1 eV on V)", "program": "dft", "known_error": "Its classing of a given order agreed with a second analysis for all 137 antiferromagnets in our tests, so it is as sure as the calculated order and structure."}, "notes": ["The remaining notes are on the crystal's structure and ground state.", "r²SCAN+U can choose the wrong magnetic order, or give one to a crystal that really has none.", "A U can give moments to a compound with one d electron that really has none, as it does the metal SrVO₃, and VO₂, whose ions really pair."], "caution": "The crystal's structure or ground state is in some doubt; see the notes after the results.", "structure": {"cell": {"a": 5.186, "b": 5.2, "c": 8.892, "alpha": 105.43, "beta": 90.92, "gamma": 119.62}, "sites": [["V", "1a", 0, 0, 0], ["V", "1a", 0.1694, 0.4792, 0.7597], ["V", "1a", 0.4871, 0.9895, 0.4956], ["V", "1a", 0.7583, 0.4908, 0.2599], ["O", "1a", 0.1111, 0.7479, 0.9415], ["O", "1a", 0.1046, 0.7447, 0.3668], ["O", "1a", 0.1527, 0.232, 0.8924], ["O", "1a", 0.6039, 0.7534, 0.4329], ["O", "1a", 0.6355, 0.2365, 0.3873], ["O", "1a", 0.8116, 0.2662, 0.6783], ["O", "1a", 0.8042, 0.2651, 0.1125], ["F", "1a", 0.2792, 0.7938, 0.6567], ["F", "1a", 0.2887, 0.2522, 0.1841], ["F", "1a", 0.3189, 0.2859, 0.609], ["F", "1a", 0.6209, 0.7589, 0.8707], ["F", "1a", 0.7494, 0.7547, 0.1523]], "relaxed_in": "r²SCAN+U (U = 1 eV on V)", "starting_structure": "a calculated one from the Materials Project"}, "values": {"is_altermagnet": false, "largest_spin_moment_within_a_sphere_μB": 0.69}, "ground_state": {"method": "r²SCAN+U", "program": "dft", "energy_above_hull_meV_per_atom": 11, "magnetic_order": "antiferromagnetic"}, "notes_on_the_results": {"notes": ["In the calculated order, spins are opposed in half of the V2–V2 pairs at 5.19 Å and in all at 5.22 Å. An element's sites are numbered as they come in the structure. The real crystal's pattern can be another.", "It isn't an altermagnet, since a translation takes one spin's atoms to the other's, which makes the two spins' bands the same at every k-point. None of the orders that were searched is one.", "The remaining notes are on the crystal's structure and ground state.", "Started from a learned potential's guess instead, DFT relaxes the crystal into another form, with space group P1 and 12.17 Å³ per atom, which is 5 meV per atom lower."]}}